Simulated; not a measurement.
{"formula": "Nb2NiAl3", "space_group": "P6_3/mmc", "property": "surface energy and work function", "of": {"face": "(0 0 0 1)", "terminations": ["Nb, with Ni at 0.54 Å beneath it as cut", "3 Al, with Nb at 1.40 Å beneath it as cut"]}, "method": {"name": "r²SCAN on a slab", "program": "dft", "known_error": "In our r²SCAN tests, work functions were 0.2 eV too low on average and up to 0.7 (37 faces of 16 crystals), and five elements' mean surface energies within 21% of measurement; compounds' are untested."}, "notes": ["The slab has no spin, so any moment that Ni would take up at the face is left out.", "The surface stress is rough: in our test on one face of a metal, it went from 0.8 to 1.9 N/m with the mesh and the thickness.", "The cut breaks 39.5 Nb–Al (2.89 to 2.92 Å), 13.2 Ni–Al (2.45 Å) and 4.4 Nb–Nb (2.81 Å) bonds per nm², for the two new faces together.", "The slab's two sides differ, so its energy and stress are their means, and any pair of numbers is in the order of the terminations.", "The slab is bare and stoichiometric. A learned potential (PET-OMat) chose its cut and starting positions, from which r²SCAN relaxed it, with its middle held. A reconstruction may have been missed, and no other thickness was tried."], "values": {"mean_surface_energy_J_per_m2": 2.56, "work_function_eV": [3.68, 4.48], "mean_tensile_surface_stress_averaged_over_directions_N_per_m": 2.1, "outer_atoms_move_out_from_slab_middle_A": [{"Nb": -0.17}, {"Al": -0.1}]}, "structure": {"cell": {"a": 5.127, "c": 7.791}, "sites": [["Nb", "4f", "1/3", "2/3", 0.0699], ["Ni", "2a", 0, 0, 0], ["Al", "6h", 0.8324, 0.6648, 0.25]], "relaxed_in": "r²SCAN", "starting_structure": "a calculated one from the Open Quantum Materials Database", "slab": {"atoms": 24, "thickness_A": 15.6, "surface_cell": {"a": 5.13, "b": 5.13, "gamma": 120.0}}}, "ground_state": {"method": "r²SCAN", "program": "dft", "energy_above_hull_meV_per_atom": 0, "magnetic_order": "none"}, "run_times": {"this_property": ["The learned potential PET-OMat, first guess at the structure, which DFT may not use (12 atoms): 8 s on 4 vCPUs (AMD EPYC).", "The learned potential PET-OMat, screening and relaxations of candidate slabs, 3 runs (at most 112 atoms): from 63 s (1 face) to 1.8 min (12 faces) on 16 vCPUs, summing to 4.0 min.", "r²SCAN relaxation in a fixed cell, 5 runs (cell with vacuum): from 10 s (24 atoms, 64 k-points, 5 steps) to 3.9 min (72 atoms, 16 k-points, 7 steps) on 16 vCPUs, summing to 7.3 min.", "r²SCAN single point, 6 runs: from 21 s (24 atoms, 121 k-points, cell with vacuum) to 2.9 min (72 atoms, 36 k-points, cell with vacuum) on 16 vCPUs (Intel Xeon), summing to 11 min.", "r²SCAN single point, 3 runs (12 atoms): from 23 s (1,089 k-points) to 2.3 min (1,122 k-points) on 4 vCPUs (Intel Xeon), summing to 3.8 min.", "Together these used 6.1 vCPU-hours.", "These runs were for 5 cuts of its faces together."]}}